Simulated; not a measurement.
{"series": "Guests put into the same voids of amorphous WSi₂, in which only the guest changes", "guest": "Ag", "host": "amorphous WSi₂", "what": "One extra Ag atom, put in turn into each cell's roomiest void and the roomiest that lies 4.5 Å or more from that, and the lowest way that was found out of the place in which it comes to rest. That can be the site of a host atom, which it has pushed away. These are single hops, often uphill or with neighbours moving too, and not a path across the film.", "method": "Plane-wave PAW DFT in our DFT code, in neutral cells at the host's own lattice, with a Gaussian smearing of 0.1 eV and no vibrational terms. r²SCAN relaxed the atoms to about 0.025 eV/Å, and ran climbing-image elastic bands to 0.06, at the one k-point (¼, ¼, ¼) and without the program's default test that a top has only one unstable direction. Its energies are single points with a search for lower electronic states, on a shifted 2×2×2 mesh, with a smooth cutoff centred on 510 eV, and are extrapolated to no smearing. PBEsol and RPBE have the same structures, scaled to the host's volume in that functional, with no relaxation or search of their own, so a very low barrier can come out negative. They start from r²SCAN's state, or for a foreign guest from V to Ni afresh, with a moment on it.", "search": "The learned potential PET-MAD-S 1.6 let the guest fall, up to six times, to any lower state that it found within 2 Å or behind a barrier under 0.3 eV. It then pulled it in up to 16 directions until it rested in a well 2 Å or more away, and relaxed up to six of those paths. r²SCAN ran up to four of the lowest. From r²SCAN's start, another learned potential then made bands to up to 32 points around the guest, and r²SCAN ran up to three of the lowest. Where r²SCAN met a lower start, both searches proposed again from there, for up to six rounds in all. r²SCAN's lowest band from the last start that moves the guest 1.8 Å or more is given, with any that ends in a well preferred.", "definitions": "The solution energy is the cell's with the guest, less the host's and that of an atom of the guest's element. Where the host relaxed to a lower state once the guest was taken out, that state is the reference (host_settled_by_eV). The barrier is the path's top over its start, and the top over the element is the sum of those two. Any settling of the glass along the path counts in its top and end. An element's reference is its crystal, relaxed in each functional: face-centred cubic Ag. A rate is (kT/h) exp(−barrier/kT), with that prefactor assumed, for a guest that is already at the start. It ignores the hop back, and so is no rate of diffusion. Neighbours lie within 0.45 Å of the sum of the two covalent radii. Charges and volumes are Bader's, and are null where the program warned of unstable basins at or beside the guest, and for Be, whose charges proved erratic. Moments are Hirshfeld's, and in a host that is otherwise no magnet a small one on the cell alone may be an artefact. atoms_near lists those within 3.6 Å of the guest, by their x, y and z from it in Å. band is at the one k-point, and gives each image's distance of the guest from its start in Å, and its energy in eV. Of the other bands, an unfinished one was usually stopped as too high, so its top is no saddle, and one to no well ends under 0.05 eV below its top. band's_warnings are the program's own codes. estimated_change_at_a_relaxed_volume_eV comes from the pressures and the bulk modulus, and isn't included in any value.", "lab_check": "This missed its check. It rests on three loose measurements of Cu's activation energy, with a mark of 25% on average. The last probably includes the energy of solution, and our mean top over the element is 58% under it. We found no value that we could use for amorphous Ta–N, Ta–Si–N, Ti–Si–N, W–N or a carbide. In 32 scored cases in metallic glasses the same barrier was on average 53% off, and too low in all. So these single hops' barriers and rates shouldn't be taken for those of long-range diffusion. No solution energy was checked.", "known_errors": "Sites differ, so in nitrides and carbides a case's mean solution energy has a standard error of about 0.24 eV (34% of its typical size), and its mean barrier one of 0.23 eV (18%). In other hosts those are 0.16 eV (26%) and 0.18 eV (16%). A missed path leaves a barrier too high, and a missed site leaves a solution energy too high and usually its barrier too low. A settling of the glass that no run exposed counts as binding, and leaves a solution energy too low. The later rounds of the search lowered the first round's top by over 0.1 eV in 161 of 791 voids. In 5% of hops the motion across the top is chiefly the host's, so the barrier of the guest's own step may differ. In 15 cases, a search twice as hard from another seed moved 90 solution energies by a mean of 0.24 eV (31% of their mean size): 22 down and 14 up by over 0.1 eV, and at worst by 2.0. It moved 88 barriers by a mean of 0.29 eV (22% of their mean size): 22 down and 24 up by over 0.1 eV, and at worst by 2.5. It moved those 15 cases' mean barriers by a mean of 0.16 eV (12% of their mean size). Going from the one k-point to the mesh moved 1309 barriers of voids and vacancies by a mean of 0.05 eV (5% of their mean size), and a 3×3×3 mesh then moved 16 voids' barriers by a mean of 0.02 eV (1% of their mean size). VASP's r²SCAN, on the same structures, differed from 23 barriers by a mean of 0.005 eV (0.5% of their mean size). The test of a top's order left 13 voids' barriers unchanged, 12 of them in metallic glasses. Three more, in trial cells of nitrides, gave no comparison, as the repeat found a lower start. No larger cell was tried.", "the_host": {"cells": "3 periodic cells with no surface, chosen from four or five for a low energy and no strong Bragg peak, though so small a cell can be partly ordered or demixed. Learned potentials quenched them from the melt (NEP89, under 1 GPa, at about 2 and 10 K/ps). The learned PET-MAD-S 1.6 annealed each briefly and kept whichever of 580 or more local disturbances, swaps of unlike atoms among them, lowered it, and r²SCAN relaxed it to about zero stress. Such a glass can still settle further, and a deposited film can be more porous, less pure or crystalline.", "atoms_in_a_cell": {"Si": 72, "W": 36}, "in_r²SCAN_without_spin": {"density_g_cm3": 9.02, "one_cell's_rough_bulk_modulus_GPa": 180, "states_at_the_Fermi_level_per_eV_and_atom": 0.32, "mean_Bader_charges_e": {"Si": -0.1, "W": 0.2}}}, "over_the_voids": {"solution_energy_eV": {"count": 6, "mean": {"r²SCAN": 0.85, "PBEsol": 0.52, "RPBE": 0.74}, "r²SCAN's_range": [0.5, 1.28], "r²SCAN's_standard_error": 0.11, "methods'_agreement_beyond_0.05_eV": {"on_each_member's_sign": {"agree": 6, "disagree": 0}, "on_each_pair's_order": {"agree": 13, "disagree": 0, "too_close_to_tell": 2}}}, "barrier_eV": {"count": 6, "mean": {"PBEsol": 1.5, "RPBE": 1.38}, "r²SCAN's_range": [2.09], "r²SCAN's_standard_error": 0.21, "methods'_agreement_beyond_0.05_eV": {"on_each_member's_sign": {"agree": 6, "disagree": 0}, "on_each_pair's_order": {"agree": 14, "disagree": 1}}}, "top_over_the_element_eV": {"count": 6, "mean": {"r²SCAN": 2.28, "PBEsol": 2.02, "RPBE": 2.11}, "r²SCAN's_range": [1.62], "r²SCAN's_standard_error": 0.22, "methods'_agreement_beyond_0.05_eV": {"on_each_member's_sign": {"agree": 6, "disagree": 0}, "on_each_pair's_order": {"agree": 11, "disagree": 2, "too_close_to_tell": 2}}}}, "voids": [{"cell": 1, "solution_energy_eV": {"r²SCAN": 1.28, "PBEsol": 1.06, "RPBE": 1.15}, "barrier_eV": {"PBEsol": 1.64}, "top_over_the_element_eV": {"PBEsol": 2.69, "RPBE": 2.75}, "end_over_start_eV": {"PBEsol": 1.27, "RPBE": 1.25}, "log10_of_the_hop's_rate_per_s": {"100 °C": {"r²SCAN": -8.7, "PBEsol": -9.3, "RPBE": -8.7, "spread": 0.6}, "400 °C": {"r²SCAN": 1.2, "PBEsol": 0.9, "RPBE": 1.2, "spread": 0.3}}, "in_r²SCAN": {"start's_distance_from_the_void_Å": 0.3, "at_the_start": {"neighbours": {"Si": {"count": 6, "shortest_Å": 2.44, "mean_Å": 2.61}, "W": {"count": 4, "shortest_Å": 2.98, "mean_Å": 3.14}}, "charge_e": -0.12, "volume_Å³": 15.7, "moment_μB": 0.0}, "host_atoms_displaced_over_1_Å_at_the_start": {"Si": 2}, "rise_in_the_cell's_pressure_on_insertion_GPa": 2.02, "estimated_change_at_a_relaxed_volume_eV": {"solution_energy": -0.11, "barrier": -0.07}, "at_the_top": {"neighbours": {"Si": {"count": 5, "shortest_Å": 2.35, "mean_Å": 2.45}, "W": {"count": 4, "shortest_Å": 2.74, "mean_Å": 3.01}}, "charge_e": -0.51, "volume_Å³": 16.6, "moment_μB": 0.0}, "moving_most_across_the_top": "Si, 2.6 Å from the guest", "at_the_end": {"neighbours": {"Si": {"count": 6, "shortest_Å": 2.42, "mean_Å": 2.54}, "W": {"count": 4, "shortest_Å": 2.85, "mean_Å": 2.91}}, "charge_e": -0.5, "volume_Å³": 16.2, "moment_μB": 0.0}, "jump_Å": 3.47, "neighbours_left_behind": 8, "other_atoms_that_moved_over_1_Å": ["Si 1.2", "Si 1.0"], "band": [[0.0, 0.0], [0.2, 0.21], [0.4, 0.35], [0.7, 0.13], [0.9, 0.38], [1.3, 0.67], [1.9, 0.75], [2.3, 1.15], [2.8, 1.71], [3.2, 1.37], [3.5, 1.21]], "other_bands'_tops_eV": ["0.78 (to no well)", "2.11 (unfinished)", "2.74 (unfinished)", "2.83 (unfinished)", "1.87 (unfinished)"], "proposed_paths_that_gave_no_band": 1, "moved_with_spin": false, "rise_in_the_cell's_pressure_from_start_to_top_GPa": 0.57}}, {"cell": 1, "solution_energy_eV": {"PBEsol": 0.46, "RPBE": 0.73}, "barrier_eV": {"r²SCAN": 1.17, "PBEsol": 1.01, "RPBE": 0.94}, "top_over_the_element_eV": {"r²SCAN": 1.98, "PBEsol": 1.47, "RPBE": 1.68}, "end_over_start_eV": {"r²SCAN": 1.0, "PBEsol": 0.87, "RPBE": 0.88}, "log10_of_the_hop's_rate_per_s": {"100 °C": {"r²SCAN": -2.9, "PBEsol": -0.8, "RPBE": 0.1, "spread": 3.0}, "400 °C": {"r²SCAN": 4.4, "PBEsol": 5.6, "RPBE": 6.1, "spread": 1.7}}, "host_settled_by_eV": {"r²SCAN": 0.22}, "in_r²SCAN": {"start's_distance_from_the_void_Å": 1.8, "at_the_start": {"neighbours": {"Si": {"count": 7, "shortest_Å": 2.44, "mean_Å": 2.59}, "W": {"count": 3, "shortest_Å": 2.96, "mean_Å": 2.99}}, "charge_e": -0.46, "volume_Å³": 16.5, "moment_μB": 0.0, "atoms_near": "Si -1.80 1.46 0.77; Si 0.08 1.47 -1.98; Si 1.89 -0.63 1.48; Si -0.65 -2.41 0.19; Si -0.02 -1.16 -2.29; Si 2.63 -0.06 -0.89; Si -1.55 -0.73 2.33; W 0.33 1.07 2.74; W 1.72 -2.34 -0.77; W -2.92 -0.69 0.17; Si 0.39 3.01 0.86"}, "host_atoms_displaced_over_1_Å_at_the_start": {"Si": 2}, "rise_in_the_cell's_pressure_on_insertion_GPa": 1.49, "estimated_change_at_a_relaxed_volume_eV": {"solution_energy": -0.13, "barrier": -0.05}, "at_the_top": {"neighbours": {"Si": {"count": 5, "shortest_Å": 2.37, "mean_Å": 2.53}, "W": {"count": 4, "shortest_Å": 2.74, "mean_Å": 3.05}}, "charge_e": -0.46, "volume_Å³": 16.9, "moment_μB": 0.0}, "moving_most_across_the_top": "Si, 3.6 Å from the guest", "at_the_end": {"neighbours": {"Si": {"count": 6, "shortest_Å": 2.37, "mean_Å": 2.56}, "W": {"count": 4, "shortest_Å": 2.73, "mean_Å": 3.01}}, "charge_e": -0.53, "volume_Å³": 16.5, "moment_μB": 0.0}, "jump_Å": 2.21, "neighbours_left_behind": 6, "other_atoms_that_moved_over_1_Å": [], "band": [[0.0, 0.0], [0.1, 0.19], [0.1, 0.17], [0.1, 0.22], [0.5, 0.33], [1.4, 0.54], [1.9, 0.55], [2.0, 0.62], [2.1, 1.07], [2.2, 0.89], [2.2, 0.9]], "band's_warnings": ["neb_end_point"], "other_bands'_tops_eV": ["1.07", "1.97 (unfinished)", "2.08 (unfinished)", "2.23 (unfinished)"], "moved_with_spin": false, "rise_in_the_cell's_pressure_from_start_to_top_GPa": 0.38}}, {"cell": 2, "solution_energy_eV": {"r²SCAN": 0.5, "PBEsol": 0.07, "RPBE": 0.4}, "barrier_eV": {"r²SCAN": 2.09, "PBEsol": 2.67, "RPBE": 2.24}, "top_over_the_element_eV": {"r²SCAN": 2.59, "PBEsol": 2.74, "RPBE": 2.65}, "end_over_start_eV": {"PBEsol": 1.5, "RPBE": 1.28}, "log10_of_the_hop's_rate_per_s": {"100 °C": {"r²SCAN": -15.3, "PBEsol": -23.1, "RPBE": -17.4, "spread": 7.8}, "400 °C": {"r²SCAN": -2.5, "PBEsol": -6.8, "RPBE": -3.6, "spread": 4.3}}, "host_settled_by_eV": {"r²SCAN": 0.26}, "in_r²SCAN": {"start's_distance_from_the_void_Å": 0.2, "at_the_start": {"neighbours": {"Si": {"count": 7, "shortest_Å": 2.51, "mean_Å": 2.74}, "W": {"count": 5, "shortest_Å": 2.93, "mean_Å": 3.16}}, "charge_e": -0.09, "volume_Å³": 16.1, "moment_μB": 0.0}, "host_atoms_displaced_over_1_Å_at_the_start": {}, "rise_in_the_cell's_pressure_on_insertion_GPa": 0.64, "estimated_change_at_a_relaxed_volume_eV": {"solution_energy": -0.04, "barrier": -0.18}, "at_the_top": {"neighbours": {"Si": {"count": 5, "shortest_Å": 2.34, "mean_Å": 2.56}, "W": {"count": 2, "shortest_Å": 2.82, "mean_Å": 2.95}}, "charge_e": null, "moment_μB": 0.0}, "moving_most_across_the_top": "the guest", "at_the_end": {"neighbours": {"Si": {"count": 6, "shortest_Å": 2.44, "mean_Å": 2.61}, "W": {"count": 3, "shortest_Å": 3.03, "mean_Å": 3.13}}, "charge_e": null, "moment_μB": 0.0}, "jump_Å": 4.07, "neighbours_left_behind": 9, "other_atoms_that_moved_over_1_Å": ["Si 1.3", "Si 1.1", "Si 1.1"], "band": [[0.0, 0.0], [0.2, 0.33], [0.6, 1.81], [0.8, 2.0], [2.4, 1.42], [2.6, 1.31], [2.1, 0.47], [2.7, 1.42], [3.1, 1.43], [3.5, 1.26], [4.1, 1.09]], "band's_warnings": ["neb_end_point"], "other_bands'_tops_eV": ["2.08", "2.36 (unfinished)", "2.36 (unfinished)", "2.49 (unfinished)", "2.69 (unfinished)", "2.87 (unfinished)"], "moved_with_spin": false, "rise_in_the_cell's_pressure_from_start_to_top_GPa": 1.43}}, {"cell": 2, "took_the_site_of_a_host_atom": "Si", "doubts": ["Some of these results are doubtful; see the notes after them."], "barrier_eV": {"PBEsol": 0.37, "RPBE": 0.53}, "end_over_start_eV": {"PBEsol": -0.08, "RPBE": -0.04}, "log10_of_the_hop's_rate_per_s": {"100 °C": {"r²SCAN": 1.8, "PBEsol": 7.9, "RPBE": 5.7, "spread": 6.1}, "400 °C": {"r²SCAN": 7.0, "PBEsol": 10.4, "RPBE": 9.2, "spread": 3.4}}, "in_r²SCAN": {"start's_distance_from_the_void_Å": 1.7, "at_the_start": {"neighbours": {"Si": {"count": 7, "shortest_Å": 2.52, "mean_Å": 2.68}, "W": {"count": 2, "shortest_Å": 2.99, "mean_Å": 3.0}}, "charge_e": -0.16, "volume_Å³": 16.9, "moment_μB": 0.0}, "host_atoms_displaced_over_1_Å_at_the_start": {"Si": 1}, "rise_in_the_cell's_pressure_on_insertion_GPa": 1.39, "estimated_change_at_a_relaxed_volume_eV": {"solution_energy": -0.06, "barrier": 0.04}, "at_the_top": {"neighbours": {"Si": {"count": 7, "shortest_Å": 2.53, "mean_Å": 2.63}, "W": {"count": 2, "shortest_Å": 2.93, "mean_Å": 3.01}}, "charge_e": -0.28, "volume_Å³": 16.6, "moment_μB": 0.0}, "moving_most_across_the_top": "Si, 2.7 Å from the guest", "at_the_end": {"neighbours": {"Si": {"count": 7, "shortest_Å": 2.43, "mean_Å": 2.72}, "W": {"count": 3, "shortest_Å": 3.04, "mean_Å": 3.14}}, "charge_e": -0.25, "volume_Å³": 17.1, "moment_μB": 0.0}, "jump_Å": 2.46, "neighbours_left_behind": 5, "other_atoms_that_moved_over_1_Å": ["Si 2.3", "Si 2.2", "Si 2.1"], "band": [[0.0, 0.0], [0.3, 0.55], [0.5, 0.73], [0.5, 0.32], [0.4, 0.45], [1.1, 0.69], [2.5, -0.04]], "other_bands'_tops_eV": ["1.49", "1.49", "1.63", "1.63 (unfinished)", "1.98 (unfinished)"], "moved_with_spin": false, "rise_in_the_cell's_pressure_from_start_to_top_GPa": -0.52}, "notes_on_the_results": {"doubts": ["The motion across the top is chiefly that of other atoms, so the barrier of the hopping atom's own step may differ."]}}, {"cell": 3, "barrier_eV": {"r²SCAN": 0.98, "PBEsol": 1.29, "RPBE": 1.07}, "end_over_start_eV": {"r²SCAN": 0.47, "PBEsol": 0.8, "RPBE": 0.61}, "log10_of_the_hop's_rate_per_s": {"100 °C": {"r²SCAN": -0.3, "PBEsol": -4.6, "RPBE": -1.5, "spread": 4.3}, "400 °C": {"r²SCAN": 5.8, "PBEsol": 3.5, "RPBE": 5.2, "spread": 2.3}}, "in_r²SCAN": {"start's_distance_from_the_void_Å": 0.9, "at_the_start": {"neighbours": {"Si": {"count": 5, "shortest_Å": 2.48, "mean_Å": 2.6}, "W": {"count": 4, "shortest_Å": 2.87, "mean_Å": 2.92}}, "charge_e": -0.38, "volume_Å³": 16.4, "moment_μB": 0.0, "atoms_near": "Si 0.72 -1.52 1.82; Si 0.85 2.34 0.22; Si -2.36 0.67 -0.68; Si 0.02 1.34 -2.18; W -0.78 -1.03 -2.57; Si 2.50 0.63 -1.29; W 2.68 0.01 1.10; W -0.84 -2.80 0.11; W 0.17 1.23 2.70; Si -1.70 -0.57 2.59; Si 1.03 -2.61 -1.52; Si -2.11 1.75 1.65; Si -2.84 -1.66 -0.86"}, "host_atoms_displaced_over_1_Å_at_the_start": {"Si": 5, "W": 1}, "rise_in_the_cell's_pressure_on_insertion_GPa": 1.54, "estimated_change_at_a_relaxed_volume_eV": {"solution_energy": -0.07, "barrier": -0.11}, "at_the_top": {"neighbours": {"Si": {"count": 5, "shortest_Å": 2.3, "mean_Å": 2.52}, "W": {"count": 3, "shortest_Å": 2.66, "mean_Å": 2.99}}, "charge_e": -0.46, "volume_Å³": 17.8, "moment_μB": 0.0}, "moving_most_across_the_top": "the guest", "at_the_end": {"neighbours": {"Si": {"count": 4, "shortest_Å": 2.41, "mean_Å": 2.46}, "W": {"count": 5, "shortest_Å": 2.78, "mean_Å": 3.07}}, "charge_e": -0.39, "volume_Å³": 17.5, "moment_μB": 0.0}, "jump_Å": 3.13, "neighbours_left_behind": 6, "other_atoms_that_moved_over_1_Å": ["Si 1.8", "Si 1.4"], "band": [[0.0, 0.0], [0.1, 0.25], [0.1, 0.13], [0.2, 0.08], [1.0, 0.31], [1.5, 0.55], [1.7, 0.71], [2.3, 1.08], [2.6, 0.97], [3.0, 0.66], [3.1, 0.61]], "other_bands'_tops_eV": ["1.09", "1.98 (unfinished)", "2.42 (unfinished)", "1.54 (unfinished)"], "moved_with_spin": false, "rise_in_the_cell's_pressure_from_start_to_top_GPa": 0.95}}, {"cell": 3, "took_the_site_of_a_host_atom": "Si", "solution_energy_eV": {"r²SCAN": 0.86, "PBEsol": 0.53, "RPBE": 0.73}, "barrier_eV": {"r²SCAN": 1.94, "PBEsol": 2.02, "RPBE": 1.87}, "top_over_the_element_eV": {"r²SCAN": 2.8, "PBEsol": 2.55, "RPBE": 2.6}, "end_over_start_eV": {"r²SCAN": 0.87, "PBEsol": 0.7, "RPBE": 0.83}, "log10_of_the_hop's_rate_per_s": {"100 °C": {"r²SCAN": -13.3, "PBEsol": -14.4, "RPBE": -12.4, "spread": 2.0}, "400 °C": {"r²SCAN": -1.4, "PBEsol": -2.0, "RPBE": -0.9, "spread": 1.1}}, "in_r²SCAN": {"start's_distance_from_the_void_Å": 2.2, "at_the_start": {"neighbours": {"Si": {"count": 5, "shortest_Å": 2.62, "mean_Å": 2.8}, "W": {"count": 4, "shortest_Å": 2.82, "mean_Å": 2.94}}, "charge_e": -0.13, "volume_Å³": 16.8, "moment_μB": 0.0, "atoms_near": "Si 0.63 -0.82 -2.41; Si 1.35 -2.38 -0.35; Si 2.79 -0.06 -0.13; Si 0.70 2.67 -0.55; W -2.53 -0.31 1.20; W -1.86 -0.79 -2.15; W -0.16 0.35 2.95; Si -1.59 -2.52 -0.23; W 1.82 1.23 -2.07; Si -1.64 2.04 1.57; Si -0.82 1.59 -2.59; Si -0.93 -2.19 2.17; Si 2.29 0.35 2.25; Si 0.72 2.55 1.88; Si -3.33 0.89 -0.84; Si 1.31 -1.90 2.72"}, "host_atoms_displaced_over_1_Å_at_the_start": {"Si": 2}, "rise_in_the_cell's_pressure_on_insertion_GPa": 1.65, "estimated_change_at_a_relaxed_volume_eV": {"solution_energy": -0.08, "barrier": -0.09}, "at_the_top": {"neighbours": {"Si": {"count": 4, "shortest_Å": 2.38, "mean_Å": 2.53}, "W": {"count": 4, "shortest_Å": 2.68, "mean_Å": 3.02}}, "charge_e": -0.34, "volume_Å³": 18.5, "moment_μB": 0.0}, "moving_most_across_the_top": "the guest", "at_the_end": {"neighbours": {"Si": {"count": 5, "shortest_Å": 2.48, "mean_Å": 2.58}, "W": {"count": 4, "shortest_Å": 2.7, "mean_Å": 2.82}}, "charge_e": -0.42, "volume_Å³": 16.1, "moment_μB": 0.0}, "jump_Å": 3.4, "neighbours_left_behind": 7, "other_atoms_that_moved_over_1_Å": ["Si 3.2", "Si 2.4"], "band": [[0.0, 0.0], [0.1, 0.64], [0.1, 1.04], [0.1, 1.31], [0.2, 0.77], [1.0, 1.38], [2.0, 1.93], [3.0, 1.18], [3.3, 1.5], [3.4, 1.06], [3.4, 0.73]], "other_bands'_tops_eV": ["2.55", "2.50 (unfinished)", "2.62 (unfinished)", "2.78 (unfinished)", "2.89 (unfinished)"], "moved_with_spin": false, "rise_in_the_cell's_pressure_from_start_to_top_GPa": 0.78}}], "run_times": ["a search for paths on the learned potential PET-MAD-S 1.6 (109 atoms): 4,422 s on 16 vCPUs (AMD EPYC).", "r²SCAN relaxations and elastic bands in our DFT code, for a guest in a void, 10 runs (109 atoms): 23 to 110 s each on one H100.", "searches for saddles and their ends with a learned potential, and not DFT, 8 runs (109 atoms): 28 to 95 s each on one shared H100.", "r²SCAN relaxations and elastic bands in our DFT code, for a guest in a void, 6 runs (109 atoms): 955 to 3,426 s each on 16 vCPUs (Intel Xeon, Intel Xeon 6975P-C, Intel Xeon Platinum 8259CL).", "a search for paths on the learned potential PET-MAD-S 1.6, 3 runs (109 atoms): 1,730 to 1,973 s each on 4 vCPUs (AMD EPYC, Intel Xeon).", "searches for lower electronic states, and single points in r²SCAN, PBEsol and RPBE, in our DFT code, 9 runs (108 to 109 atoms): 24 to 69 s each on one H100.", "r²SCAN relaxations and elastic bands in our DFT code, for a guest in a void (109 atoms): 67 s on one H200.", "r²SCAN relaxation of an element's crystal in our DFT code (1 atoms): 8 s on 8 vCPUs (AMD EPYC).", "PBEsol relaxation of an element's crystal in our DFT code (1 atoms): 6 s on 8 vCPUs (AMD EPYC).", "RPBE relaxation of an element's crystal in our DFT code (1 atoms): 7 s on 8 vCPUs (AMD EPYC).", "searches for lower electronic states, and single points in r²SCAN, PBEsol and RPBE, in our DFT code, 2 runs (108 atoms): 21 to 27 s each on one H200."]}